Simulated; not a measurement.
{"formula": "Al2W3O12", "space_group": "Pbcn", "property": "relaxed structure and ground state", "method": {"name": "LAK", "program": "VASP 6.6.1", "in_general": "The crystal is relaxed with density functional theory in VASP, a plane-wave PAW code, using LAK, a meta-GGA functional, with spin. DFT starts from a learned potential's guess (PET-MAD or PET-OMat) where that lies near the starting structure, and from the starting structure too where the guess goes far. A few collinear magnetic orders are tried wherever a moment survives, and the relaxation keeps the starting symmetry unless such an order lowers it. All this is at 0 K, for perfectly ordered crystals, without zero-point energy, spin–orbit coupling, a Hubbard U or long-range dispersion forces. VASP gives the energies, forces and stresses, and our own optimiser moves the atoms and the cell, with the stress corrected for the finite cutoff."}, "values": {"volume_Å3_per_atom": 15.45, "density_g_per_cm3": 5.04, "formation_energy_eV_per_atom": -2.681, "band_gap_eV": 5.17, "least_direct_gap_eV": 5.23, "magnetic_order": "none"}, "structure": {"cell": {"a": 12.606, "b": 9.09, "c": 9.171}, "sites": [["Al", "8d", 0.12, 0.2502, 0.0352], ["W", "4c", 0, 0.5249, 0.25], ["W", "8d", 0.145, 0.1026, 0.3811], ["O", "8d", 0.0201, 0.1803, 0.426], ["O", "8d", 0.0645, 0.3644, 0.8821], ["O", "8d", 0.0962, 0.4102, 0.1651], ["O", "8d", 0.1405, 0.0909, 0.9077], ["O", "8d", 0.1712, 0.1371, 0.1935], ["O", "8d", 0.2439, 0.1819, 0.4942]], "relaxed_in": "LAK", "starting_structure": "a calculated one from the Materials Project", "before_relaxation": {"space_group": "Pbcn", "cell": {"a": 12.608, "b": 9.087, "c": 9.165}, "sites": [["Al", "8d", 0.1197, 0.2502, 0.035], ["W", "4c", 0, 0.524, 0.25], ["W", "8d", 0.1449, 0.1025, 0.3806], ["O", "8d", 0.02, 0.1808, 0.4262], ["O", "8d", 0.0644, 0.365, 0.8827], ["O", "8d", 0.0966, 0.4091, 0.1653], ["O", "8d", 0.14, 0.0914, 0.9075], ["O", "8d", 0.1708, 0.1366, 0.1924], ["O", "8d", 0.2445, 0.1818, 0.4933]]}}, "notes_on_the_results": {"notes": ["Relaxed Al₂W₃O₁₂: space group Pbcn, 68 atoms in the primitive cell, 15.45 Å³ per atom, 5.04 g/cm³", "Neighbours: Al has 6 O at 1.86 to 1.91 Å [AlO₆ octahedron]. W1 and W2 have 4 O at 1.77 to 1.78 Å [WO₄ tetrahedron]. O1, O2, O3, O4, O5 and O6 have 1 W at 1.77 to 1.78 Å and 1 Al at 1.86 to 1.91 Å (W–O–Al 141 to 175°). The shortest Al–W distance is 3.46 Å.", "Formation energy: −2.681 eV per atom, from fcc Al (space group Fm-3m), bcc W (space group Im-3m) and O₂ molecules.", "Magnetism: no moments survive from a start with parallel spins.", "Band gap (LAK): 5.17 eV, indirect, from Γ to a point near k = (0, 0.42, 0). At their nearest, the two edges' k-points lie 0.29 Å⁻¹ apart. The least direct gap is 5.23 eV, at a point near k = (0, 0.17, 0). Here k is in the reciprocal axes of the conventional cell."]}, "run_times": {"this_calculation": ["The learned potential PET-MAD, first guess at the structure, which DFT may not use (68 atoms): 32 s on 4 vCPUs (AMD EPYC).", "VASP, LAK single point, 2 runs (68 atoms): 31 min (24 k-points) and 2.3 h (4 k-points, spin-polarised, light settings) on 16 vCPUs.", "The learned potential PET-OMat, finite-difference Hessian to precondition DFT's relaxation (68 atoms): 35 s on 4 vCPUs (AMD EPYC).", "VASP, LAK relaxation (68 atoms, 4 k-points, 6 steps): 67 min on 16 vCPUs (AMD EPYC).", "VASP, LAK single point with band energies (68 atoms, 8 k-points, bands at 70 k-points): 3.0 h on 16 vCPUs (AMD EPYC).", "Together these used 111 vCPU-hours."]}}